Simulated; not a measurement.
{"formula": "Pd5CuSb", "space_group": "P4/mmm", "property": "optical response and colour of a metal", "method": {"name": "r²SCAN", "program": "dft", "known_error": "In our tests on 21 metals, its reflectance near 633 nm missed the measured one by 4 percentage points in the median, but by 19 to 28 in copper, TiN and AuAl₂, and in an earlier test by 38 in VN."}, "notes": ["The spectrum is that of independent particles, without local fields or spin–orbit coupling. The free electrons' damping isn't calculated, but taken as 0.1 eV. The transitions between bands are smeared by 0.1 eV, and their lifetimes, which would smooth peaks and dips, are left out.", "A reflectance is a flat surface's at normal incidence, and the colour is that of its mirror reflection in daylight. They and ε are means over polarisations. The film is free-standing and has that mean ε, and the sunlight is AM1.5G. The sphere is far smaller than the wavelength, and a value for a range is a mean over photon energy.", "The lowest plasmon is taken as the first energy at which ε₁ rises through zero with an ε₂ under 2, or under 5 if that zero is sharp."], "structure": {"cell": {"a": 3.968, "c": 7.234}, "sites": [["Pd", "1a", 0, 0, 0], ["Pd", "4i", 0, 0.5, 0.2587], ["Cu", "1c", 0.5, 0.5, 0], ["Sb", "1b", 0, 0, 0.5]], "relaxed_in": "r²SCAN", "starting_structure": "a guess, made by putting other elements into a known structure and scaling its cell"}, "values": {"unscreened_plasma_energy_of_free_electrons_eV": 5.56, "least_unscreened_plasma_energy_over_polarisations_eV": 5.2, "polarisation_of_plasmon_and_onset": "along c", "lowest_plasmon_eV": null, "interband_onset_eV": null, "reflectance_percent": {"450 nm": 56, "550 nm": 58, "633 nm": 60, "650 nm": 60}, "permittivity_at_633_nm": {"ε1": -6.0, "ε2": 19}, "interband_ε2": {"0.5 eV": 38, "0.75 eV": 34, "1 eV": 33, "1.25 eV": 27, "1.5 eV": 21, "2 eV": 18, "3 eV": 11, "5 eV": 4.7}, "plasmonic_quality_−ε1/ε2_at_633_nm": 0.31, "colour_CIELAB": {"L*": 81, "a*": 0, "b*": 2, "C*": 2}, "sunlight_absorbed_by_an_opaque_piece_percent": 35, "daylight_through_a_10_nm_film_percent": 24, "width_of_hyperbolic_range_eV": 0.0, "absorption_of_a_small_sphere_in_water_um2_per_um3": {"400 to 700 nm": 18, "700 to 1350 nm": 5.3}, "mean_interband_ε2_from_800_to_2500_nm": 30}, "ground_state": {"method": "r²SCAN", "program": "dft", "energy_above_hull_meV_per_atom": 59, "magnetic_order": "none"}, "notes_on_the_results": {"notes": ["The free electrons' plasma energy is 5.56 eV (5.2 across c and 6.2 along c). The plasmon is given for light polarised along c, where the crystal conducts best. That polarisation's ε₁ first rises through zero at 6.64 eV, but with an ε₂ of 3.4 that is too damped to count as a plasmon. With such a loss a zero counts only if its width is under a fifth of its energy, and this one's width is 3.38 eV. That polarisation has no plasmon up to 24 eV.", "For light polarised along c, the ε₂ of the transitions between bands is already over 1 at 0.3 eV, the lowest energy that is looked at, so no onset is given.", "At 633 nm, depending on the polarisation, it reflects 58% across c and 63% along c, a contrast of 5 points.", "The absorption of a small sphere of it in water has no strong, clear peak between 0.5 and 5 eV, but rises to 96 μm² per μm³ by 5 eV. The sphere's plasmon needs ε₁ near −3.5 and a small ε₂.", "From 7.28 eV to 8 eV, the highest that is looked at, ε₁ is negative for one polarisation and positive for another, and that is the widest of several such stretches. But to count as hyperbolic it has to be larger in size than ε₂ in both, and no such range is 0.05 eV wide. Within that stretch it comes nearest at 7.99 eV, where ε is 0.46 + 2.8i across c and −0.41 + 3.1i along c."]}, "run_times": {"this_property": ["r²SCAN single point with independent-particle optics (7 atoms, 512 k-points, 123 bands, k·p interpolation between the k-points): 2.1 min on 4 vCPUs (Intel Xeon)."]}}